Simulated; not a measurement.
{"formula": "Fe2NbAl", "space_group": "Fm-3m", "property": "large polarons", "method": {"name": "r²SCAN, by Fröhlich's model and Feynman's solution of it, from the band masses, the Born charges and the vibrations at Γ", "program": "dft", "known_error": "In our tests on six simple semiconductors and halides, the electrons' coupling lay within 20% of the value that follows from measurements in five (listed by Devreese, arXiv:cond-mat/0004497) and was half of it in CuCl (whose measured phonon we took from memory), and holes, edges of d or f bands and compounds of Pb, Bi or Po weren't tested."}, "notes": ["Masses are in electron masses, at the polar phonons' energy from each band edge, and α is the Fröhlich coupling. The model leaves out short-range forces, which can trap a carrier whatever its α.", "The remaining notes are on the crystal's structure and ground state.", "r²SCAN puts the magnetic metals Cr, Fe and Co too low in energy beside many of their compounds, so one that has been made can seem unstable, most of all where that element is among its competing phases.", "In an intermetallic compound, boride, carbide or silicide of a transition metal, the gap in r²SCAN can be too wide as well as too narrow."], "caution": "Some of these results are doubtful; see the notes after them.", "structure": {"cell": {"a": 5.875}, "sites": [["Fe", "8c", 0.25, 0.25, 0.25], ["Nb", "4a", 0, 0, 0], ["Al", "4b", 0.5, 0.5, 0.5]], "relaxed_in": "r²SCAN", "starting_structure": "a calculated one from the Open Quantum Materials Database"}, "values": {"electron_frohlich_coupling": 0.13, "electron_polaron_binding_meV": 5.6, "electron_polaron_mass_m_e": 0.29, "hole_frohlich_coupling": null, "hole_polaron_binding_meV": null, "hole_polaron_mass_m_e": null, "mean_longitudinal_polar_phonon_meV": 43}, "ground_state": {"method": "r²SCAN", "program": "dft", "energy_above_hull_meV_per_atom": 18, "magnetic_order": "none"}, "notes_on_the_results": {"notes": ["ε∞ is 31.57 and ε₀ is 57.4, and 1/ε∞ − 1/ε₀, as a mean over directions, is 0.0143. The longitudinal polar modes that screen most lie between 37 and 48 meV.", "Electrons, at X: the conductivity mass is 0.28, and α uses ⟨√m⟩² = 0.26. Summed over the polar modes, α is 0.13, and with a mean phonon of 43 meV the length √(ħ/2mω) is 18.4 Å. The polaron is bound by 5.6 meV, and its mass is 0.29.", "Holes, at X: the conductivity mass is 0.36, and α uses ⟨√m⟩² = 0.33, over 2 bands. Summed over the polar modes, α is 0.15, and with a mean phonon of 43 meV the length √(ħ/2mω) is 16.3 Å. The polaron is bound by 6.3 meV, and its mass is 0.37. None of these numbers for the holes counts as a value, since in r²SCAN another valley at Γ, or a flat stretch of the band, lies within 0.05 eV of their edge, and the model leaves that out.", "Each band within 0.12 eV of an edge is calculated out to 0.4 Å⁻¹ from it, and interpolated smoothly between the calculated directions. The conductivity mass is from the carriers' mean squared speed in those bands, by Boltzmann's weights. Their kT is set to two fifths of the phonons' energy, so that a parabolic band's current would be carried at that energy.", "For the coupling and the range of masses, a band is taken as a parabola in each direction, which understates α and the polaron's mass where it flattens further out. Where it doesn't reach the phonons' energy, the parabola is fitted where it comes nearest to that, and is rough. In the coupling, a split-off band counts by its Boltzmann factor at 300 K, or is left out if it's over 0.04 eV away and flat in some direction. A polaron's mass is the conductivity mass times the factor that Feynman's whole solution gives for the ellipsoid that best fits its band.", "With so narrow a calculated gap, ε∞ and a light band's mass can be far off, and the polarons' values with them."]}, "run_times": {"this_property": ["r²SCAN DFPT Γ-point phonons, permittivity and Born charges with their ground state (4 atoms, 9×9×9 k-mesh, 13×13×13 k-mesh for the density and further k-points of its own for the field's response): 35 s on 4 vCPUs (AMD EPYC).", "r²SCAN single point with band energies, 4 runs (4 atoms, 432 k-points): from 4 s (bands at 2 k-points) to 5 s (bands at 56 k-points) on 4 vCPUs (AMD EPYC), summing to 17 s.", "Together these used 3.5 vCPU-minutes."]}}